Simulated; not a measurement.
{"material": "amorphous As₂₉Ge₁₀In₉Se₅₂", "family": "infrared chalcogenide glasses", "design": {"base": "Se", "second": "In", "second_percent": 9, "third": "Ge", "third_percent": 10, "fourth": "As", "fourth_percent": 29}, "nominal_atomic_percent": {"As": 29.0, "Ge": 10.0, "In": 9.0, "Se": 52.0}, "method": "One cell of this glass, which learned potentials quenched from the melt and DFT then relaxed. One cell's values scatter about the glass's. The melts were cooled under a load, which was chosen to bring six trial glasses near their measured densities. So fast a quench leaves more disorder than a real glass has, and the composition may really crystallise or unmix. VASP then calculated the cells in r²SCAN+rVV10 at one k-point, without spin. A cell counts as relaxed if no force is over 0.15 eV/Å. A learned potential proposes how the ions follow a strain or a field, and directions in which it slides are pinned. That can leave one cell's modulus a fifth too high. The moduli are Voigt's averages, an upper bound. Neighbours are counted within 0.4 Å of the sum of their covalent radii but not across four-membered rings, and their means are over the atoms. The mean bond length averages each kind of bond's median. The formation energy is from the elements' crystals and molecules, whose runs had their own cutoff and k-meshes, with no correction. The electrons' responses are plain r²SCAN's. The spectrum is of independent electrons on a finer mesh, with the empty bands raised by HSE06's shift. Tauc's line is fitted where α is 100,000 to 400,000 per cm. The index is at 1550 nm, from that spectrum alone. The index leaves out the defects' absorption, below the Tauc gap or under 0.25 eV in r²SCAN. A nearly gapless cell's index can be a fifth from the others'.", "check_against_measurements": {"summary": "Against measurements on chalcogenide films and glasses, this method's mean error, and its root-mean-square error in a change, were: density 3% low and 4% (32 cases, and 1 with no value); Young's modulus 14% low and 20% (32 cases); index 7% high and 11% (18 cases); dielectric constant κ 4% high and 24% (8 cases, and 2 with no value); Tauc gap 22% low and 29% (27 cases). Over amorphous materials of all sorts, they were 1% high and 2% for 50 bond lengths, and 1% high and 13% for 53 coordination numbers. Between like materials the Tauc gap did no better than predicting no change. There were too few cases to judge dielectric constant κ. No formation energy or thermal conductivity was compared.", "properties": {"density": {"bar": "met", "least_change_taken_as_resolved": "10%"}, "Young's modulus": {"bar": "missed, with an error in a change of 20%, against a bar of 13% and 44% for predicting no change", "least_change_taken_as_resolved": "22%"}, "refractive index": {"bar": "missed, with an error in a change of 11%, against a bar of 3.5% and 22% for predicting no change", "least_change_taken_as_resolved": "13%"}, "mean bond length": {"bar": "missed, with an error in a change of 2.7% among films, against a bar of 2% and 22% for predicting no change", "least_change_taken_as_resolved": "4%"}, "mean coordination number": {"bar": "missed, with an error in a change of 13% (15% among films), against a bar of 10% and 69% for predicting no change", "least_change_taken_as_resolved": "17%"}}, "failed": {"Tauc gap, between like materials": "an error in a change of 29%, against a bar of 9% and 24% for predicting no change"}}, "atoms_in_the_cell": {"As": 29, "Ge": 10, "In": 9, "Se": 52}, "density_g_per_cm3": 4.674, "youngs_modulus_gpa": 20.545, "mean_coordination": 2.84, "mean_bond_length_angstrom": 2.503, "formation_energy_ev_per_atom": -0.171, "static_dielectric_constant": 13.292, "refractive_index": 2.91, "tauc_gap_ev": 1.341, "bulk_modulus_gpa": 17.974, "shear_modulus_gpa": 7.844, "electronic_dielectric_constant": 7.966, "hse06_gap_between_levels_at_gamma_ev": 1.477, "failures": [], "structure_from_the_learned_potential": {"cubic_cell_side_angstrom": 14.198, "positions_angstrom": {"As": [[2.715, 7.118, 6.039], [2.855, 11.542, 10.89], [2.49, 11.858, 0.777], [12.302, 8.878, 10.064], [2.545, 3.477, 14.126], [6.35, 7.268, 6.01], [9.323, 8.646, 8.99], [13.152, 2.175, 2.523], [4.615, 5.517, 6.248], [8.693, 9.556, 13.082], [10.922, 1.041, 1.932], [6.833, 0.398, 11.326], [0.761, 12.374, 4.311], [3.919, 4.544, 10.433], [10.514, 12.251, 8.687], [1.058, 5.296, 5.813], [3.308, 7.267, 3.613], [2.028, 4.163, 3.824], [13.294, 5.458, 10.843], [8.325, 1.406, 4.193], [4.879, 6.181, 12.119], [14.023, 13.485, 10.704], [12.661, 3.988, 0.84], [0.255, 10.244, 5.555], [7.932, 5.641, 4.828], [2.18, 1.91, 4.823], [11.816, 7.162, 11.828], [12.648, 12.14, 3.423], [4.351, 5.028, 3.814]], "Ge": [[5.517, 1.824, 14.116], [2.634, 6.796, 12.922], [11.844, 5.332, 4.332], [3.909, 11.804, 8.643], [9.719, 11.871, 0.882], [4.949, 9.443, 12.74], [7.311, 13.378, 3.447], [12.571, 12.93, 7.456], [1.138, 6.778, 10.953], [4.48, 0.483, 1.733]], "In": [[13.854, 9.93, 12.815], [8.303, 3.538, 11.95], [10.322, 5.064, 8.712], [8.701, 1.251, 8.108], [4.846, 0.344, 6.568], [8.844, 4.652, 1.479], [11.78, 1.741, 9.962], [4.049, 10.722, 5.225], [7.286, 11.156, 7.678]], "Se": [[13.741, 6.74, 4.612], [4.656, 1.071, 12.023], [13.445, 1.219, 11.949], [9.084, 9.434, 6.746], [13.827, 0.479, 8.502], [2.128, 3.522, 11.74], [2.724, 12.685, 6.762], [10.786, 2.714, 7.59], [13.825, 10.95, 7.752], [12.226, 2.986, 4.591], [6.14, 12.392, 5.311], [12.347, 10.004, 4.401], [8.157, 6.445, 8.993], [10.711, 3.842, 11.164], [2.16, 13.829, 11.027], [13.238, 7.602, 13.687], [3.143, 2.329, 6.955], [10.321, 9.591, 0.726], [2.504, 5.981, 9.155], [7.007, 2.396, 9.895], [4.427, 1.524, 3.88], [4.894, 4.093, 0.113], [8.328, 11.935, 13.158], [7.002, 2.047, 6.156], [9.092, 13.092, 6.932], [5.844, 12.762, 1.664], [4.855, 9.816, 7.666], [5.731, 13.381, 8.852], [11.371, 5.702, 1.997], [10.006, 14.004, 10.267], [6.634, 8.922, 0.116], [4.899, 11.765, 12.152], [7.84, 10.179, 10.069], [2.897, 8.96, 13.904], [11.749, 10.755, 11.455], [2.239, 0.01, 1.174], [7.957, 5.548, 13.432], [10.191, 6.314, 5.749], [5.345, 8.516, 4.053], [1.808, 5.63, 0.633], [7.822, 1.334, 13.522], [12.386, 13.803, 5.242], [4.79, 8.179, 10.752], [7.303, 2.758, 2.532], [9.103, 11.856, 3.192], [10.69, 2.735, 0.198], [8.009, 6.775, 2.789], [0.189, 11.874, 0.249], [11.322, 13.55, 0.273], [0.604, 9.058, 10.392], [2.244, 10.769, 3.13], [12.762, 5.997, 8.57]]}}, "structure_relaxed_by_dft": {"cubic_cell_side_angstrom": 14.188, "positions_angstrom": {"As": [[2.752, 6.996, 6.059], [3.001, 11.472, 11.117], [2.197, 12.052, 0.429], [12.295, 8.863, 9.891], [2.383, 3.54, 14.179], [6.393, 7.172, 6.205], [9.32, 8.592, 8.808], [13.234, 2.303, 2.444], [4.642, 5.377, 6.333], [8.668, 9.452, 13.162], [11.001, 1.052, 2.013], [6.848, 0.396, 11.287], [1.249, 12.27, 4.128], [3.966, 4.652, 10.562], [10.604, 12.133, 8.498], [1.062, 5.211, 5.671], [3.473, 7.266, 3.682], [2.127, 4.151, 3.696], [13.428, 5.499, 10.706], [8.232, 1.285, 4.24], [4.869, 6.172, 12.362], [14.002, 13.329, 10.996], [12.577, 4.108, 0.771], [0.304, 10.149, 5.018], [7.98, 5.561, 4.954], [2.216, 1.882, 4.718], [11.807, 7.102, 11.617], [13.08, 12.693, 3.287], [4.465, 4.99, 3.85]], "Ge": [[5.442, 1.783, 14.115], [2.604, 6.892, 12.962], [11.845, 5.392, 4.269], [3.992, 11.848, 8.899], [9.569, 11.855, 0.985], [5.071, 9.434, 12.928], [7.085, 13.275, 3.581], [12.743, 12.831, 7.35], [1.184, 6.984, 10.922], [4.387, 0.422, 1.714]], "In": [[13.493, 10.03, 12.827], [8.386, 3.51, 11.965], [10.416, 4.988, 8.737], [8.796, 1.148, 8.03], [4.738, 0.24, 6.663], [8.747, 4.651, 1.503], [11.862, 1.616, 9.908], [3.293, 10.321, 5.685], [7.258, 11.172, 7.519]], "Se": [[13.796, 6.724, 4.445], [4.67, 1.142, 11.939], [13.396, 1.179, 12.047], [8.959, 9.351, 6.575], [13.943, 0.265, 8.714], [2.145, 3.538, 11.763], [2.619, 12.841, 7.293], [10.881, 2.66, 7.542], [13.803, 10.691, 7.271], [12.215, 3.046, 4.489], [5.823, 12.267, 5.351], [12.321, 10.52, 3.721], [8.206, 6.322, 8.975], [10.837, 3.751, 11.171], [2.157, 13.717, 11.347], [13.118, 7.596, 13.56], [3.127, 2.371, 6.862], [10.352, 9.626, 0.754], [2.66, 6.132, 9.212], [7.139, 2.399, 9.872], [4.466, 1.455, 3.865], [4.743, 4.028, 0.327], [8.334, 11.854, 13.134], [6.954, 1.951, 6.204], [9.185, 13.005, 6.737], [5.767, 12.705, 1.661], [4.858, 9.844, 7.927], [5.864, 13.414, 8.951], [11.291, 5.799, 1.948], [10.024, 13.87, 10.099], [6.69, 8.953, 0.39], [5.097, 11.741, 12.289], [7.953, 10.189, 9.932], [2.938, 9.031, 13.964], [11.491, 10.671, 11.265], [2.072, 0.126, 1.275], [8.027, 5.587, 13.372], [10.251, 6.38, 5.72], [5.405, 8.533, 4.385], [1.657, 5.721, 0.64], [7.766, 1.363, 13.607], [12.625, 14.024, 5.314], [5.093, 8.144, 10.95], [7.241, 2.758, 2.651], [8.917, 11.786, 3.268], [10.614, 2.74, 0.296], [7.762, 6.653, 2.892], [14.044, 12.184, 14.128], [11.026, 13.606, 0.255], [0.55, 9.27, 10.423], [2.188, 10.768, 2.486], [12.817, 6.012, 8.429]]}}, "run_times": ["melt and quench on a learned NEP in LAMMPS, and an anneal on PET-MAD-S 1.6, 6 runs (100 atoms): 841 to 880 s each on 4 vCPUs (AMD EPYC).", "r²SCAN+rVV10 relaxation in VASP, 6 runs (100 atoms): 454 to 1,321 s each on 16 vCPUs (AMD EPYC, Intel Xeon).", "r²SCAN response to a field in VASP, with no result: 120 s on 16 vCPUs (AMD EPYC).", "r²SCAN+rVV10 elastic constants in VASP, 5 runs (100 atoms): 554 to 837 s each on 16 vCPUs (AMD EPYC, Intel Xeon).", "HSE06 levels in VASP, 4 runs (100 atoms): 233 to 394 s each on 16 vCPUs (AMD EPYC).", "r²SCAN optical spectrum in VASP, 4 runs (100 atoms): 419 to 993 s each on 16 vCPUs (AMD EPYC).", "r²SCAN response to a field in VASP, 3 runs (100 atoms): 995 to 1,564 s each on 16 vCPUs (Intel Xeon).", "r²SCAN+rVV10 force constants in VASP, 3 runs (100 atoms): 438 to 940 s each on 16 vCPUs (AMD EPYC, Intel Xeon).", "r²SCAN+rVV10 elastic constants in VASP, with no result: 1,696 s on 16 vCPUs (AMD EPYC)."]}